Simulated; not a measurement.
{"material": "amorphous HfMgO₃ on monolayer WSe₂", "family": "amorphous insulators on monolayer channels", "design": {"channel": "WSe2", "host": "Hf", "guest": "Mg", "share": 0.5, "nitrogen": 0}, "what": "one cell of amorphous HfMgO₃", "formula": "Hf22Mg22O66", "method": "Quenched from the melt with the learned potential PET-MAD, which also gave the vibrations, and relaxed with its cell in r²SCAN (our DFT code). The gap with vibrations is from one snapshot, so its difference from the gap at rest is noisy. A gap is at Γ. It passes over one filled level for every 20 anions, and up to as many empty ones that are spread over fewer than ten atoms. The optical permittivity is from r²SCAN in VASP.", "check_against_measurements": {"summary": "This method failed its check, against 20 barriers for holes by photoemission on MoS₂ and WS₂ of one or more layers. A change of insulator was 1.31 eV off (root mean square), where 0.5 was allowed and predicting no change gives 1.28. The values were 1.0 eV off, and the worst, one each of TiO₂ and ZnO, 2.5 eV. Three changes of channel on silica were 0.95 eV off, against 0.57. Six conduction edges by internal photoemission were from 0.4 eV too low to 1.4 eV too high. These figures are from before hydrogen was tethered to the anions in the melt. The channel's gap, which the barrier for electrons subtracts, is unchecked, as are the density, the permittivity and the bonds.", "properties": {}}, "caveats": ["By our own rule, a cell is partly crystallised if its cations' strongest Bragg peak is over half a perfect crystal's. Glassy ones have 0.15 to 0.4 of it, and some lie between.", "The hybrid's gaps of these glasses can miss those of real films by about 2 eV either way. Silica's is 9.9 eV against a measured 8.9 (Afanas'ev and Stesmans, 2000)."], "quench_ps": 14.7, "partly_crystallised": false, "density_g_cm3": 6.969, "optical_permittivity_zz": 3.647, "gap_ev": {"r2scan": 4.294, "hse06": 5.322, "dielectric_dependent_pbe0": 6.292, "dielectric_dependent_pbe0_with_vibrations": 6.124}, "cations": {"Hf": {"anions_around": 6.682, "median_bond_angstrom": 2.126}, "Mg": {"anions_around": 4.864, "median_bond_angstrom": 2.031}}, "largest_force_left_ev_angstrom": 0.043, "structure_from_learned_potential": {"lattice_angstrom": [[10.957, 0.0, 0.0], [0.0, 10.957, 0.0], [0.0, 0.0, 10.957]], "sites_fractional": [["Hf", 0.5268, 0.8957, 0.5942], ["O", 0.4615, 0.5335, 0.8061], ["O", 0.4036, 0.3799, 0.5923], ["Hf", 0.7973, 0.3453, 0.5959], ["O", 0.8822, 0.3076, 0.9547], ["O", 0.8355, 0.7775, 0.4771], ["O", 0.4854, 0.7328, 0.0119], ["Mg", 0.0955, 0.3183, 0.5948], ["O", 0.7539, 0.6985, 0.2636], ["O", 0.2519, 0.5246, 0.2906], ["O", 0.8441, 0.218, 0.172], ["O", 0.8388, 0.5067, 0.0917], ["O", 0.2882, 0.2739, 0.2244], ["O", 0.6115, 0.3941, 0.9538], ["Mg", 0.5732, 0.7776, 0.8489], ["Hf", 0.6674, 0.039, 0.0803], ["Mg", 0.8775, 0.6031, 0.5099], ["O", 0.6945, 0.1357, 0.9296], ["Hf", 0.3818, 0.7025, 0.4218], ["Mg", 0.261, 0.0182, 0.5512], ["O", 0.6626, 0.0507, 0.2917], ["Hf", 0.5119, 0.2381, 0.5967], ["Hf", 0.7289, 0.3582, 0.0972], ["O", 0.1776, 0.3762, 0.7511], ["Mg", 0.1541, 0.9935, 0.9925], ["O", 0.0551, 0.848, 0.9324], ["O", 0.6625, 0.6264, 0.9117], ["O", 0.1816, 0.3761, 0.4553], ["O", 0.7441, 0.4925, 0.5079], ["Mg", 0.841, 0.6021, 0.8964], ["Mg", 0.6435, 0.4854, 0.7914], ["O", 0.0557, 0.3479, 0.2008], ["O", 0.5809, 0.2143, 0.1281], ["O", 0.8613, 0.9963, 0.7751], ["Hf", 0.0504, 0.0583, 0.7272], ["Hf", 0.8726, 0.8793, 0.9263], ["O", 0.0068, 0.4827, 0.6019], ["Mg", 0.0345, 0.6471, 0.716], ["O", 0.1296, 0.1459, 0.5886], ["O", 0.9837, 0.9508, 0.5856], ["O", 0.3717, 0.7628, 0.2531], ["Mg", 0.9907, 0.0991, 0.4626], ["Hf", 0.4743, 0.5283, 0.9877], ["O", 0.2924, 0.572, 0.0204], ["O", 0.8815, 0.7483, 0.7719], ["Hf", 0.4024, 0.1862, 0.1026], ["Hf", 0.7138, 0.8777, 0.3578], ["Mg", 0.6504, 0.5288, 0.3378], ["Mg", 0.1978, 0.7265, 0.2146], ["O", 0.12, 0.3452, 0.9793], ["Hf", 0.1584, 0.6875, 0.9545], ["O", 0.2475, 0.8361, 0.0559], ["O", 0.0359, 0.7011, 0.5512], ["Mg", 0.5802, 0.2476, 0.8638], ["Hf", 0.1287, 0.5557, 0.4553], ["Hf", 0.0324, 0.8422, 0.4291], ["O", 0.2106, 0.6753, 0.7786], ["Hf", 0.3609, 0.4037, 0.412], ["O", 0.6854, 0.8734, 0.9566], ["O", 0.7323, 0.3812, 0.2811], ["O", 0.2146, 0.9784, 0.7434], ["O", 0.0137, 0.7995, 0.2437], ["O", 0.094, 0.6072, 0.1177], ["O", 0.2839, 0.1243, 0.9684], ["O", 0.4459, 0.0619, 0.5419], ["O", 0.9406, 0.2449, 0.7122], ["O", 0.4373, 0.193, 0.7739], ["O", 0.0301, 0.1106, 0.9063], ["O", 0.6919, 0.9644, 0.5315], ["O", 0.8294, 0.4668, 0.7688], ["O", 0.3717, 0.3577, 0.0189], ["O", 0.5882, 0.547, 0.1424], ["Mg", 0.2907, 0.8168, 0.7187], ["O", 0.6499, 0.7915, 0.6866], ["Mg", 0.3901, 0.037, 0.8467], ["Mg", 0.8443, 0.1639, 0.8504], ["Mg", 0.4993, 0.0894, 0.3598], ["O", 0.2911, 0.5815, 0.5401], ["O", 0.1853, 0.732, 0.3902], ["Mg", 0.9196, 0.3735, 0.3123], ["Mg", 0.2708, 0.2829, 0.8752], ["O", 0.6074, 0.8648, 0.1815], ["O", 0.4816, 0.5465, 0.3939], ["O", 0.8552, 0.7285, 0.0366], ["O", 0.4856, 0.0193, 0.0172], ["O", 0.9639, 0.549, 0.3514], ["O", 0.3772, 0.0408, 0.2317], ["O", 0.4487, 0.8858, 0.7704], ["Hf", 0.0005, 0.3945, 0.8299], ["Hf", 0.2115, 0.4302, 0.1326], ["O", 0.1444, 0.9973, 0.403], ["O", 0.0926, 0.0747, 0.1483], ["Mg", 0.7469, 0.2045, 0.345], ["O", 0.892, 0.9749, 0.3591], ["Hf", 0.003, 0.224, 0.0747], ["O", 0.9089, 0.26, 0.4515], ["Hf", 0.6672, 0.7091, 0.0868], ["Hf", 0.9242, 0.6365, 0.1896], ["Mg", 0.3181, 0.5023, 0.702], ["Hf", 0.8129, 0.8646, 0.6411], ["O", 0.5508, 0.802, 0.4328], ["O", 0.4622, 0.2551, 0.4047], ["O", 0.0223, 0.572, 0.8811], ["O", 0.6452, 0.3194, 0.7118], ["Hf", 0.4203, 0.8709, 0.1191], ["O", 0.6787, 0.2282, 0.5115], ["O", 0.3476, 0.8388, 0.5517], ["Mg", 0.213, 0.1059, 0.2764], ["Mg", 0.9642, 0.9659, 0.2002], ["O", 0.8524, 0.992, 0.0709]]}, "structure_after_r2scan": {"lattice_angstrom": [[10.949, -0.015, -0.046], [-0.015, 10.811, -0.153], [-0.046, -0.153, 11.11]], "sites_fractional": [["Hf", 0.5275, 0.8915, 0.594], ["O", 0.4617, 0.5307, 0.8071], ["O", 0.4007, 0.3784, 0.5919], ["Hf", 0.7991, 0.3462, 0.5968], ["O", 0.8799, 0.307, 0.955], ["O", 0.8369, 0.7768, 0.4761], ["O", 0.4875, 0.7292, 0.0111], ["Mg", 0.1003, 0.3221, 0.596], ["O", 0.757, 0.7017, 0.2617], ["O", 0.2547, 0.526, 0.2941], ["O", 0.8405, 0.2245, 0.1733], ["O", 0.8361, 0.5121, 0.0856], ["O", 0.2894, 0.2771, 0.225], ["O", 0.61, 0.3905, 0.9514], ["Mg", 0.5745, 0.7758, 0.8478], ["Hf", 0.6694, 0.0399, 0.0799], ["Mg", 0.8812, 0.6033, 0.5102], ["O", 0.6924, 0.1317, 0.9299], ["Hf", 0.3799, 0.6994, 0.4157], ["Mg", 0.2615, 0.018, 0.5531], ["O", 0.661, 0.0518, 0.295], ["Hf", 0.511, 0.2373, 0.5964], ["Hf", 0.722, 0.3664, 0.0998], ["O", 0.1768, 0.3757, 0.7551], ["Mg", 0.1533, 0.9948, 0.9945], ["O", 0.0561, 0.8471, 0.9316], ["O", 0.6666, 0.6253, 0.9097], ["O", 0.1793, 0.3727, 0.452], ["O", 0.7445, 0.4956, 0.5148], ["Mg", 0.8439, 0.6037, 0.8942], ["Mg", 0.6451, 0.4807, 0.7942], ["O", 0.0538, 0.3527, 0.1986], ["O", 0.5817, 0.2165, 0.131], ["O", 0.8603, 0.9956, 0.7752], ["Hf", 0.0505, 0.0599, 0.7266], ["Hf", 0.8742, 0.8813, 0.9257], ["O", 0.0081, 0.4847, 0.5962], ["Mg", 0.0347, 0.6437, 0.7156], ["O", 0.1312, 0.1473, 0.5928], ["O", 0.9807, 0.9545, 0.5842], ["O", 0.3702, 0.7667, 0.2526], ["Mg", 0.989, 0.1019, 0.4661], ["Hf", 0.4729, 0.5262, 0.9854], ["O", 0.2923, 0.5703, 0.0201], ["O", 0.8816, 0.7463, 0.771], ["Hf", 0.403, 0.1855, 0.1035], ["Hf", 0.7144, 0.8789, 0.3591], ["Mg", 0.6533, 0.5351, 0.3503], ["Mg", 0.1945, 0.7368, 0.2142], ["O", 0.1205, 0.3425, 0.982], ["Hf", 0.1607, 0.6857, 0.9541], ["O", 0.2484, 0.8372, 0.0557], ["O", 0.0403, 0.7064, 0.5547], ["Mg", 0.5787, 0.2417, 0.8612], ["Hf", 0.129, 0.5565, 0.4545], ["Hf", 0.0309, 0.843, 0.4295], ["O", 0.2132, 0.6704, 0.7803], ["Hf", 0.3592, 0.4005, 0.4126], ["O", 0.6874, 0.873, 0.9579], ["O", 0.7337, 0.3912, 0.2827], ["O", 0.2142, 0.976, 0.7391], ["O", 0.0149, 0.8024, 0.243], ["O", 0.0961, 0.6081, 0.1171], ["O", 0.2844, 0.1221, 0.9683], ["O", 0.4469, 0.0589, 0.542], ["O", 0.9409, 0.2426, 0.7117], ["O", 0.4342, 0.1901, 0.7719], ["O", 0.0302, 0.111, 0.9056], ["O", 0.6916, 0.9643, 0.5361], ["O", 0.8324, 0.4632, 0.7684], ["O", 0.3726, 0.3557, 0.0215], ["O", 0.5921, 0.542, 0.136], ["Mg", 0.2891, 0.8115, 0.713], ["O", 0.6504, 0.7889, 0.6861], ["Mg", 0.3858, 0.0334, 0.8444], ["Mg", 0.8372, 0.1657, 0.8453], ["Mg", 0.4961, 0.0829, 0.3606], ["O", 0.292, 0.5812, 0.5388], ["O", 0.1827, 0.7325, 0.3884], ["Mg", 0.9202, 0.3725, 0.3128], ["Mg", 0.2716, 0.2815, 0.8773], ["O", 0.6095, 0.8645, 0.1799], ["O", 0.4821, 0.5431, 0.3929], ["O", 0.8596, 0.7329, 0.0377], ["O", 0.4856, 0.0172, 0.0188], ["O", 0.9638, 0.5528, 0.35], ["O", 0.3756, 0.0407, 0.2297], ["O", 0.4483, 0.8814, 0.7681], ["Hf", 0.0016, 0.3893, 0.8359], ["Hf", 0.2117, 0.432, 0.1341], ["O", 0.143, 0.0001, 0.403], ["O", 0.092, 0.0775, 0.1497], ["Mg", 0.7384, 0.2127, 0.343], ["O", 0.8899, 0.975, 0.3594], ["Hf", 0.9974, 0.2237, 0.0745], ["O", 0.907, 0.2628, 0.4516], ["Hf", 0.672, 0.7068, 0.0845], ["Hf", 0.9265, 0.6368, 0.189], ["Mg", 0.3169, 0.5041, 0.7023], ["Hf", 0.8126, 0.8627, 0.6416], ["O", 0.5511, 0.7993, 0.4306], ["O", 0.4593, 0.2499, 0.4059], ["O", 0.0234, 0.5707, 0.8807], ["O", 0.6485, 0.311, 0.7144], ["Hf", 0.4223, 0.8691, 0.119], ["O", 0.6759, 0.2342, 0.5086], ["O", 0.3482, 0.8351, 0.5498], ["Mg", 0.213, 0.1097, 0.278], ["Mg", 0.9631, 0.9683, 0.2023], ["O", 0.8563, 0.9984, 0.0703]]}, "run_times": ["r²SCAN and HSE06 on the channel in our DFT code, 2 runs (3 to 12 atoms): 24 to 45 s each on 16 vCPUs (AMD EPYC, Intel Xeon).", "melt, quench and vibrations of the glass with PET-MAD, 6 runs (110 atoms): 1,648 to 2,528 s each on 4 vCPUs (AMD EPYC).", "r²SCAN relaxation of the glass in our DFT code, 6 runs (110 atoms): 123 to 495 s each on 16 vCPUs (AMD EPYC, Intel Xeon).", "levels of the glass in our DFT code, once with HSE06 and twice with dielectric-dependent PBE0, 6 runs (110 atoms): 381 to 506 s each on 16 vCPUs (AMD EPYC).", "melt and quench of the film with PET-MAD, 16 runs (142 atoms): 811 to 3,202 s each on 4 vCPUs (AMD EPYC, Intel Xeon).", "relaxation of the sheet on the film with PET-MAD and D3, 16 runs (178 atoms): 383 to 1,352 s each on 4 vCPUs (AMD EPYC).", "r²SCAN+rVV10 relaxation of the stack in our DFT code, 16 runs (178 atoms): 99 to 812 s each on 16 vCPUs (AMD EPYC, Intel Xeon)."]}